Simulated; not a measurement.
{"formula": "La6Sn2ON", "space_group": "Fm-3m", "property": "relaxed structure and formation energy", "method": {"name": "r²SCAN+rVV10", "program": "dft", "known_error": "On compounds with a large volume per atom in our tests, it missed measured formation enthalpies by 0.06 eV per atom and volumes by 1.7% on average. Its competing phases and elements may have used one too. Put on one zero, their energies agreed within 0.13 meV per atom in nine of ten, but about one magnetic run in fifty ended in another state."}, "notes": ["A learned potential took the relaxation's first steps, and DFT finished it. No distortion of lower symmetry was looked for, except any that an order of spins or orbitals brings, so the crystal may be unstable against one.", "The values with spin–orbit coupling rest on a further run, with no atom moved. All the others leave it out.", "The hull is built from a list of measured and predicted phases of these elements, in the same method. Most of those were relaxed by a learned potential and then loosely by DFT, which in a few left the potential's cell as it was.", "The states at the Fermi level are averaged over about 0.1 eV.", "Our list of phases has no other structure of this formula, so none was compared."], "structure": {"cell": {"a": 10.123}, "sites": [["La", "24e", 0.2518, 0, 0], ["Sn", "8c", 0.25, 0.25, 0.25], ["O", "4a", 0, 0, 0], ["N", "4b", 0.5, 0.5, 0.5]], "relaxed_in": "r²SCAN+rVV10", "before_relaxation": {"source": "a calculated one from the Open Quantum Materials Database", "space_group": "Fm-3m", "cell": {"a": 10.142}, "sites": [["La", "24e", 0.252, 0, 0], ["Sn", "8c", 0.25, 0.25, 0.25], ["O", "4a", 0, 0, 0], ["N", "4b", 0.5, 0.5, 0.5]]}}, "values": {"formation_energy_eV_per_atom": -1.467, "energy_above_hull_meV_per_atom": 0, "cohesive_energy_eV_per_atom": 5.46, "band_gap_eV": 0.0, "states_at_fermi_level_per_eV_per_atom": 0.77, "unenhanced_sommerfeld_coefficient_mJ_per_K2_per_mol_of_atoms": 1.81, "density_g_per_cm3": 7.05, "volume_Å3_per_atom": 25.93, "magnetic_order": "none", "formation_energy_with_spin_orbit_eV_per_atom": -1.467, "band_gap_with_spin_orbit_eV": 0.0, "states_at_fermi_level_with_spin_orbit_per_eV_per_atom": 0.77, "dimensions_of_bonding": 3, "is_polar": false, "nearest_neighbours_Å": {"La–N": 2.51, "La–O": 2.55, "La–Sn": 3.58}, "neighbours": {"La": "1 N at 2.51 Å, 1 O at 2.55 Å (N–La–O 180°), 8 La (4 at 3.55 and 4 at 3.60 Å) and 4 Sn at 3.58 Å", "Sn": "12 La at 3.58 Å [cuboctahedron]", "O": "6 La at 2.55 Å [OLa₆ octahedron]", "N": "6 La at 2.51 Å [NLa₆ octahedron]"}, "lowest_mixture_of_other_formulas": [{"formula": "La3SnN", "space_group": "Pm-3m", "share_of_atoms": 0.5, "formation_energy_eV_per_atom": -1.186, "structure_is_from": "the Materials Project"}, {"formula": "La3SnO", "space_group": "Pm-3m", "share_of_atoms": 0.5, "formation_energy_eV_per_atom": -1.724, "structure_is_from": "Alexandria"}], "energy_above_that_mixture_meV_per_atom": -12}, "notes_on_the_results": {"notes": ["The formation energy is relative to double hcp La, grey Sn, O₂ molecules and N₂ molecules.", "The relaxed crystal is itself among the listed phases, one from OQMD.", "No lower state came from starting with parallel or opposed spins."]}, "run_times": {"relaxation_and_ground_state": ["The learned potential PET-MAD, first guess at the structure, which DFT may not use (10 atoms): 11 s on 4 vCPUs (AMD EPYC).", "r²SCAN+rVV10 single point, 9 runs (10 atoms): from 8 s (5×5×5 k-mesh, light settings) to 28 s (5×5×5 k-mesh, spin-polarised, light settings) on 4 vCPUs (AMD EPYC), summing to 2.5 min.", "r²SCAN+rVV10 single point, 3 runs (20 atoms, 64 k-points, spin-polarised, light settings): 12 to 15 s each on 16 vCPUs (AMD EPYC), summing to 39 s.", "r²SCAN+rVV10 relaxation (10 atoms, 6×6×6 k-mesh, 4 steps): 7 s on 16 vCPUs (AMD EPYC).", "r²SCAN+rVV10 single point with band energies (10 atoms, 6×6×6 k-mesh, bands at 47 k-points): 11 s on 16 vCPUs (AMD EPYC).", "r²SCAN+rVV10 single point with density of states (10 atoms, 4×4×4 k-mesh, 8×8×8 k-mesh for the density of states): 14 s on 4 vCPUs (AMD EPYC).", "r²SCAN+rVV10+SOC single point with density of states (10 atoms, 4×4×4 k-mesh, 8×8×8 k-mesh for the density of states): 15 s on 16 vCPUs (AMD EPYC).", "Together these used 31 vCPU-minutes."]}}